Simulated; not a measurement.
{"formula": "TmMgIn", "space_group": "P-62m", "property": "relaxed structure and formation energy", "method": {"name": "r²SCAN", "program": "our DFT code", "known_error": "On compounds of trivalent lanthanides with 4f in the core in our tests, it missed measured volumes by 1.5% and five formation enthalpies by 0.1 eV per atom on average. Its competing phases and elements may have used one too. Put on one zero, their energies agreed within 0.13 meV per atom in nine of ten, but about one magnetic run in fifty ended in another state."}, "notes": ["A learned potential took the relaxation's first steps, and DFT finished it. No distortion of lower symmetry was looked for, except any that an order of spins or orbitals brings, so the crystal may be unstable against one.", "The hull is built from a list of measured and predicted phases of these elements, in the same method. Most of those were relaxed by a learned potential and then loosely by DFT, which in a few left the potential's cell as it was.", "The states at the Fermi level are averaged over about 0.1 eV.", "A label such as In1 counts that element's sites, in the structure's order.", "Our list of phases has no other structure of this formula, so none was compared.", "Tm is calculated as trivalent, with its 4f electrons held in the core, so their moment and levels are left out. Its PAW file is pslibrary's, regenerated with an added f projector that was set by agreement with VASP.", "Holding 4f in the core leaves false steps in formation energy from one lanthanide to the next. The energy above the hull mostly cancels these steps. A frozen 4f shell overstates the lanthanides' contraction. In our r²SCAN tests against measured cells, insulators' volumes were typically 2% too large with Pr or Nd and 1 to 2% too small with Dy to Tm, against 0.5% too large with Y, La or Lu."], "values": {"formation_energy_eV_per_atom": -0.472, "energy_above_hull_meV_per_atom": 0, "band_gap_eV": 0.0, "states_at_fermi_level_per_eV_per_atom": 0.13, "unenhanced_sommerfeld_coefficient_mJ_per_K2_per_mol_of_atoms": 0.3, "density_g_per_cm3": 6.96, "volume_Å3_per_atom": 24.5, "magnetic_order_without_4f_moments": "none", "dimensions_of_bonding": 3, "is_polar": false, "nearest_neighbours_Å": {"Mg–In": 2.88, "Tm–In": 3.19}, "neighbours": {"Tm": "5 In (4 at 3.19 and 1 at 3.24 Å), 6 Mg (2 at 3.33 and 4 at 3.64 Å) and 4 Tm at 3.80 Å", "Mg": "4 In (2 at 2.88 and 2 at 2.92 Å), 2 Mg at 3.10 Å and 6 Tm (2 at 3.33 and 4 at 3.64 Å)", "In1": "6 Mg at 2.92 Å and 3 Tm at 3.24 Å", "In2": "3 Mg at 2.88 Å and 6 Tm at 3.19 Å"}, "lowest_mixture_of_other_formulas": [{"formula": "Tm2Mg3In3", "space_group": "Pmmm", "share_of_atoms": 0.593, "formation_energy_eV_per_atom": -0.396, "structure_is_from": "Alexandria"}, {"formula": "Tm5MgIn3", "space_group": "P6_3/mcm", "share_of_atoms": 0.333, "formation_energy_eV_per_atom": -0.473, "structure_is_from": "OQMD"}, {"formula": "Mg", "share_of_atoms": 0.074}], "energy_above_that_mixture_meV_per_atom": -80}, "structure": {"cell": {"a": 7.422, "c": 4.621}, "sites": [["Tm", "3f", 0.4362, 0, 0], ["Mg", "3g", 0.7585, 0, 0.5], ["In", "1a", 0, 0, 0], ["In", "2d", "1/3", "2/3", 0.5]], "relaxed_in": "r²SCAN", "before_relaxation": {"source": "a calculated one from the Materials Project", "space_group": "P-62m", "cell": {"a": 7.415, "c": 4.625}, "sites": [["Tm", "3f", 0.4362, 0, 0], ["Mg", "3g", 0.7583, 0, 0.5], ["In", "1a", 0, 0, 0], ["In", "2d", "1/3", "2/3", 0.5]]}}, "measured": ["The measured magnetic order is antiferromagnetic, by magnetic susceptibility, at low temperature (Kraft et al., Zeitschrift für Naturforschung, 2004). The calculation holds the 4f electrons of Tm in the core, and so leaves out their moments.", "The measured Néel temperature is 3 ± 1 K, by magnetic susceptibility (Kraft et al., Zeitschrift für Naturforschung, 2004). The calculation holds the 4f electrons of Tm in the core, and so leaves out their moments.", "A real order can be non-collinear, or repeat over a longer distance than any of the few arrangements that are calculated."], "notes_on_the_results": {"notes": ["The formation energy is relative to hcp Tm (taken without spin, though weak 5d moments would lower it by about 25 meV per atom), hcp Mg and tetragonal In.", "The relaxed crystal is itself among the listed phases, one from the Materials Project, and the Materials Project or the COD lists a sample in its space group.", "No lower state came from starting with parallel spins.", "Its electrons could fill whole bands, but these overlap the next by at least 0.95 eV."]}, "run_times": {"relaxation_and_ground_state": ["The learned potential PET-OMat, first guess at the structure, which DFT may not use (9 atoms): 10 s on 4 vCPUs (AMD EPYC).", "Our DFT code, r²SCAN single point, 5 runs (9 atoms): from 12 s (200 k-points, light settings) to 26 s (200 k-points, spin-polarised, light settings) on 4 vCPUs (AMD EPYC), summing to 1.7 min.", "Our DFT code, r²SCAN relaxation (9 atoms, 200 k-points, 4 steps): 22 s on 4 vCPUs (AMD EPYC).", "Our DFT code, r²SCAN single point with band energies (9 atoms, 243 k-points, bands at 108 k-points): 10 s on 16 vCPUs (AMD EPYC).", "Together these used 11 vCPU-minutes."]}}